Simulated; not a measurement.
{"formula": "SmCuIn", "space_group": "P-62m", "property": "phonon-limited electrical resistivity", "method": {"name": "Harmonic phonons and their coupling to the electrons by linear response in r²SCAN, without spin–orbit coupling, and then the Boltzmann equation, whose result our own script scales to the converged plasma energy", "program": "our DFT code", "known_error": "In our tests it gave 0.35 to 1.6 times the measured resistivities of 37 compounds, and typically 0.85 times, but no crystal in those tests has 4f moments."}, "notes": ["The mesh of phonons stands for a supercell 12 Å wide. The electrons' smearing of 0.4 eV, with which the phonons were calculated, can hide a weak charge-density wave. For the sums over the Fermi surface, the phonons and their coupling were interpolated onto a much denser mesh.", "The resistivity that is given without an axis is the inverse of the conductivity's mean over directions, the mean free path is a mean too, and the plasma energy a root mean square.", "The 4f moments of Sm, which would scatter the carriers too, are left out.", "In our tests on 20 superconductors, λ in r²SCAN was typically 1.5 times the value inferred from experiment.", "The remaining notes are on the crystal's structure and ground state.", "Sm is calculated as trivalent, with its 4f electrons held in the core, so their moment and levels are left out. Its PAW file is pslibrary's, regenerated with an added f projector that was set by agreement with VASP."], "caution": "Some of these results are doubtful; see the notes after them.", "values": {"resistivity_300K_microohm_cm": 38, "resistivity_by_axis_300K_microohm_cm": {"a": 56, "c": 23}, "resistivity_rise_300K_percent_per_K": 0.34, "resistivity_77K_microohm_cm": 7.8, "resistivity_of_8nm_wire_along_best_of_three_axes_300K_microohm_cm": 28, "current_weighted_mean_free_path_300K_nm": 6.2, "drude_lifetime_300K_fs": 11, "electronic_thermal_conductivity_by_wiedemann_franz_300K_W_per_m_K": 19, "plasma_energy_eV": 3.5, "plasma_energy_by_axis_eV": {"a": 2.5, "c": 4.8}, "root_mean_square_fermi_speed_1e6_m_per_s": 0.47, "states_of_both_spins_at_fermi_level_per_eV_per_atom": 0.46, "electron_phonon_coupling_lambda": 0.32, "transport_electron_phonon_coupling": 0.39, "phonon_energy_below_which_half_of_the_transport_coupling_lies_meV": 10, "phonon_energy_below_which_half_of_the_resistivity_at_77K_lies_meV": 9.7}, "structure": {"cell": {"a": 7.475, "c": 4.044}, "sites": [["Sm", "3f", 0.4136, 0, 0], ["Cu", "1a", 0, 0, 0], ["Cu", "2d", "1/3", "2/3", 0.5], ["In", "3g", 0.7512, 0, 0.5]], "relaxed_in": "r²SCAN", "starting_structure": "a calculated one from the Materials Project"}, "ground_state": {"method": "r²SCAN", "program": "our DFT code", "energy_above_hull_meV_per_atom": 0, "magnetic_order_without_4f_moments": "none"}, "notes_on_the_results": {"notes": ["The density of states is averaged over much less than 0.1 eV, and a mean over that range differs from it.", "In μΩ cm, the resistivity is 1207 times the transport coupling, λ_tr, over the square of the plasma energy in eV, times 0.98 for how fully 300 K excites the phonons, and times 0.99 for the rest: the current favours the states that scatter least, and the bands change within kT of the Fermi level. The rise with temperature and the value at 77 K are by Ziman's formula, which at 77 K lay 10 to 80% above the full Boltzmann equation in our tests.", "The wire is a square one along c, the best of three directions at right angles, whose walls scatter every electron diffusely. Wires in other directions may differ: in our two tests on cubic metals, they gave up to 7% more in NiAl, and about twice as much in ReO₃.", "The mean free path isn't scaled to the converged plasma energy, and its convergence with the mesh for the Fermi surface wasn't checked. With an eighth of the points on the mesh for the Fermi surface, the resistivity comes out within 1%, and the wire's differs by 1%. The full mesh's density of states is within 3% of the converged one. The phonons' own mesh wasn't refined. At q = (0, 0, 0.5) and q = (0.5, 0, 0.5) in the reciprocal axes of the cell that is given, where a distortion would double the primitive cell, the phonons are merely interpolated, so an instability there could be missed."]}, "run_times": {"this_property": ["Our DFT code, r²SCAN single point, 2 runs (9 atoms): 17 s (54 k-points) and 36 s (588 k-points) on 4 vCPUs (Intel Xeon).", "Our DFT code, r²SCAN relaxation (9 atoms, 225 k-points, 4 steps): 42 s on 4 vCPUs (Intel Xeon).", "Our DFT code, r²SCAN DFPT electron–phonon coupling with its ground state, Boltzmann resistivity and Eliashberg equations (9 atoms, 324 k-points, 12-point q-mesh, 6,144-point fine k- and q-mesh): 15 min on 60 vCPUs (Intel Xeon).", "Together these used 15 vCPU-hours."]}}